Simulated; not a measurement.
{"formula": "AgHg3SbO6", "space_group": "R-3c", "property": "lattice thermal conductivity", "of": {"temperature_K": 300}, "method": {"name": "the phonons' Boltzmann equation with three-phonon, four-phonon and isotope scattering, and wave-like tunnelling between branches, on forces from r²SCAN", "program": "The DFT code, phono3py 4.13 and FourPhonon 1.3, with our own scripts for the force constants", "known_error": "In our tests near 300 K, some in PBEsol, crystals that were too anharmonic for this method or had imaginary modes came out at 0.3 to 4 times the measured value."}, "notes": ["Wavevectors q are in the reciprocal axes of the conventional cell.", "The values leave out spin–orbit coupling.", "The remaining notes are on the crystal's structure and ground state.", "r²SCAN puts Cu's and Ag's filled d levels too high, so such a compound's gap is typically 0.8 to 1.5 eV too narrow, and can close."], "caution": "Some of these results are doubtful; see the notes after them.", "structure": {"cell": {"a": 9.655, "c": 12.609}, "sites": [["Ag", "6a", 0, 0, 0.25], ["Hg", "18e", 0.3427, 0, 0.25], ["Sb", "6b", 0, 0, 0], ["O", "36f", 0.0914, 0.193, 0.4062]], "relaxed_in": "r²SCAN", "starting_structure": "a measured one from the Crystallography Open Database"}, "values": {"conductivity_W_per_m_K": null}, "ground_state": {"method": "r²SCAN", "program": "dft", "energy_above_hull_meV_per_atom": 16, "magnetic_order": "none"}, "notes_on_the_results": {"notes": ["The conductivity isn't settled, since at 300 K the calculated widths of its phonons are on average 15.8% of their frequencies, counting none as over 100%, and we trust this perturbation theory only up to 8%. Without four-phonon scattering, whose calculated rates are unsure once they are so high, the mean width would be 8.7%. The fitted force constants give no imaginary phonon.", "The solution itself came to 0.51 W/(m K), as a mean over directions. That and the figures below may be far off, and count as no values. In our tests, crystals that were too anharmonic mostly came out at 0.4 to 0.9 times their measured conductivities, but CuI at 4 times. The force constants were fitted to the forces in 64 randomly displaced supercells, with Born charges found by perturbation theory with r²SCAN.", "By direction, the solution came to 0.50 W/(m K) in the plane of a and b, and 0.53 along c.", "The heat capacity is 2.21 MJ/(m³ K). In displacements as large as classical thermal motion's, the cubic forces are 17% of the harmonic ones. The strongest bonds set that figure, which says little of a loosely held atom. Over all the modes, most of which carry little heat, the phonons' widths are on average 15.8% of their frequencies, and would be 8.7% without four-phonon scattering. Four-phonon collisions make 35% of the scattering of those that carry the heat.", "Half of the heat is carried by phonons below 68 cm⁻¹, and nine tenths below 497, in a spectrum that reaches 674 and whose widest gap runs from 315 to 436. Half is carried by free paths of over 0.78 nm, in modes that hold 4.7% of the heat capacity. Half is carried by phonons that are faster than 1.1 km/s, and half by those that live longer than 0.89 ps. These medians follow whichever modes still carry the heat, so more scattering can raise them.", "By frequency, in steps of 100 cm⁻¹ from zero, the shares of the heat are 65, 13, 3, 1, 8, 3 and 6%. By branch, counted from the lowest at each wavevector, the first 6 carry 15, 12, 9, 0, 3 and 1%, and the other 60 together 60%.", "These are the 8 modes with the largest shares of the heat on this mesh of 375 wavevectors, each with its number of equivalent wavevectors, its frequency, speed and lifetime, and their joint share: branch 1 at q = (1/5, 0, 0), ×6, 12 cm⁻¹, 1.4 km/s, 22 ps, 8.1%; branch 3 at q = (0, 0, 1/5), ×2, 18 cm⁻¹, 3.2 km/s, 10 ps, 4.2%; branch 3 at q = (1/5, 0, 0), ×6, 23 cm⁻¹, 2.5 km/s, 2.7 ps, 3.2%; branch 2 at q = (1/5, 0, 1/5), ×6, 18 cm⁻¹, 1.8 km/s, 5.8 ps, 2.6%; branch 2 at q = (1/5, 0, 0), ×6, 13 cm⁻¹, 1.5 km/s, 6.1 ps, 2.5%; branch 2 at q = (0, 1/5, 1/5), ×6, 17 cm⁻¹, 1.6 km/s, 6.6 ps, 2.4%; branch 2 at q = (0, 0, 1/5), ×2, 8 cm⁻¹, 1.3 km/s, 31 ps, 2.2%; branch 1 at q = (0, 0, 1/5), ×2, 8 cm⁻¹, 1.3 km/s, 31 ps, 2.2%. The modes nearest Γ also stand for the longer waves that the mesh misses, so their shares, and those of the lowest frequencies, depend on the mesh. The four-phonon rates are sampled at random, so the lifetime and share of a mode that is scattered mostly that way can be far off.", "It would be 29% higher without four-phonon scattering, the same with one isotope of each element, and the same by relaxation times. Tunnelling between modes gives 58% of it, or 0.30 W/(m K), which is left out of the shares of the heat above. Our own correction for the longest sound waves, which phono3py's mesh samples poorly, gives 5% of the conductivity. In grains of 100 nm, whose walls scatter every phonon, it is 0.50 W/(m K), or 98% as much. That includes 0.30 W/(m K) of tunnelling, which was calculated again with the walls' scattering added to the modes' widths. Of the heat in those grains, tunnelling aside, half is carried below 77 cm⁻¹ and nine tenths below 503, and the lowest three branches carry 30%. With tunnelling, the conductivity within such a grain is 0.49 W/(m K) along a, 0.49 along b and 0.51 along c. Tunnelling isn't calculated again for the mean values without four-phonon scattering and with one isotope of each element, but is held at 0.30 W/(m K).", "By the fitted force constants, the lowest optical mode at Γ is 28 cm⁻¹, moving the atoms mostly perpendicular to c, with 84% of its kinetic energy on Ag; and the lowest mode of the waves that double the cell, at q = (1/2, 0, 1/2), is 21 cm⁻¹, moving the atoms mostly perpendicular to c, with 73% of its kinetic energy on Ag and 23% on Hg. Under 40 cm⁻¹ the fit can be off by tens of cm⁻¹, and can hide a weak instability. A mode can be low because its atoms are heavy, so these shares needn't show which atom is held most loosely.", "At 300 K its phonons are strongly damped. Heat then also shifts their frequencies, which is left out, and can change the value by a third or more.", "A separate calculation of its harmonic spectrum, by frozen waves, found no imaginary mode at its own wavevectors."]}, "run_times": {"this_property": ["Drawing of randomly displaced supercells: 3 s on 4 vCPUs (AMD EPYC).", "r²SCAN single point, 68 runs: from 13 s (66 atoms, 6 k-points) to 80 s (110 atoms, 12 k-points) on 16 vCPUs, summing to 31 min.", "r²SCAN DFPT permittivity and Born charges with their ground state (22 atoms, 80 k-points, further k-points of its own for the field's response): 69 s on 16 vCPUs (AMD EPYC).", "phono3py and FourPhonon, phonon Boltzmann transport with three-phonon scattering and randomly sampled four-phonon processes, after a fit of force constants to given forces (22 atoms, 375 three-phonon q-points): 5.2 min on 16 vCPUs (AMD EPYC).", "Together these used 10 vCPU-hours."]}}